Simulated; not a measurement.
{"formula": "Ag3F4", "space_group": "P6_3/m", "property": "surface energy and work function", "of": {"face": "(1 0 -1 1)", "termination": "AgF2, with Ag at 0.50 Å beneath it as cut"}, "method": {"name": "r²SCAN on a slab", "program": "dft", "known_error": "In our r²SCAN tests on four faces of Fe and Ni, work functions were 0.25 to 1.0 eV too low, and Fe's mean surface energy matched measurement; other magnets' are untested."}, "notes": ["The slab was started in the crystal's magnetic order, and no other was tried at the face.", "The surface stress is rough: in our test on one face of a metal, it went from 0.8 to 1.9 N/m with the mesh and the thickness.", "The slab is bare and stoichiometric. A learned potential (PET-OMat) chose its cut and starting positions, from which r²SCAN relaxed it, with its middle held. A reconstruction may have been missed, and no other thickness was tried.", "The remaining notes are on the crystal's structure and ground state.", "Without a U, r²SCAN can turn an insulating oxide or halide with moments into a metal.", "r²SCAN can give a metal moments that are too large, or that the real one lacks, and can choose the wrong order."], "caution": "Some of these results are doubtful; see the notes after them.", "values": {"surface_energy_J_per_m2": 0.35, "work_function_eV": 6.36, "tensile_surface_stress_averaged_over_directions_N_per_m": 0.5, "outer_atoms_move_out_from_slab_middle_A": {"F": {"least": -0.27, "greatest": -0.15}, "Ag": -0.41}}, "structure": {"cell": {"a": 7.331, "c": 4.608}, "sites": [["Ag", "6h", 0.0334, 0.3642, 0.25], ["F", "2c", "1/3", "2/3", 0.25], ["F", "6h", 0.3361, 0.2719, 0.25]], "relaxed_in": "r²SCAN", "starting_structure": "a calculated one from the Open Quantum Materials Database", "slab": {"atoms": 42, "thickness_A": 11.2, "surface_cell": {"a": 7.33, "b": 8.66, "gamma": 65.0}}}, "ground_state": {"method": "r²SCAN", "program": "dft", "energy_above_hull_meV_per_atom": 27, "magnetic_order": "ferromagnetic", "kind_of_order_is_decided_in_this_method": false}, "notes_on_the_results": {"notes": ["Relaxing moves Ag atoms by up to 1.6 Å, so the values are of a face that has rearranged, and may no longer end as it was cut.", "The atoms of so soft a crystal can stay where the learned potential left them, with forces under the limit, so the outer atoms' moves are unsure.", "The cut breaks 13.9 Ag–F (2.21 to 2.33 Å) bonds per nm², besides 7.0 Ag–F (2.62 Å) contacts, for the two new faces together.", "The remaining notes are on the crystal's structure and ground state.", "The crystal lies 27 meV per atom above another structure of this formula, one built by analogy with a form of ErAg₅F₈, in space group I-42d.", "The magnetic order is undecided, since the lowest states are too close to rank with confidence."]}, "run_times": {"this_property": ["The learned potential PET-OMat, first guess at the structure, which DFT may not use (14 atoms): 9 s on 4 vCPUs (AMD EPYC).", "The learned potential PET-OMat, screening and relaxations of candidate slabs, 5 runs: from 62 s (at most 96 atoms, 1 face) to 9.9 min (at most 96 atoms, 12 faces) on 16 vCPUs, summing to 18 min.", "r²SCAN relaxation in a fixed cell, 4 runs (spin-polarised, cell with vacuum): from 36 s (42 atoms, 25 k-points, 4 steps) to 3.2 min (42 atoms, 25 k-points, 8 steps) on 16 vCPUs (AMD EPYC), summing to 6.1 min.", "r²SCAN single point, 7 runs (spin-polarised): from 21 s (14 atoms, 960 k-points) to 2.8 min (42 atoms, 56 k-points, cell with vacuum) on 16 vCPUs (AMD EPYC), summing to 8.5 min.", "Together these used 8.7 vCPU-hours.", "These runs were for 4 cuts of its faces together."]}}